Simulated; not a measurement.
{"formula": "BaZnF6", "space_group": "R-3m", "property": "band gap and magnetic moments under pressure", "method": {"name": "r²SCAN, from cells of slightly less and more volume with the shape and atoms relaxed, at 0 K", "program": "dft", "known_error": "In our tests of r²SCAN on nine mostly stiff crystals without moments, the gap's dE/d ln V was on average 1.0 eV from the measured one and its dE/dP 7 meV per GPa, though a soft crystal's error per GPa can be many times that, and those tests say nothing of a magnet's slopes."}, "notes": ["The remaining notes are on the crystal's structure and ground state.", "r²SCAN can choose the wrong magnetic order, or give one to a crystal that really has none."], "caution": "Some of these results are doubtful; see the notes after them.", "structure": {"cell": {"a": 7.42, "c": 7.068}, "sites": [["Ba", "3a", 0, 0, 0], ["Zn", "3b", 0, 0, 0.5], ["F", "18h", 0.1158, 0.8842, 0.661]], "relaxed_in": "r²SCAN", "starting_structure": "a calculated one from the Alexandria database"}, "values": {"gap_slope_with_pressure_meV_per_GPa": -8.6, "gap_slope_with_log_volume_eV": 0.47, "least_direct_gap_slope_with_log_volume_eV": 0.33, "log_moment_slope_with_log_volume": 0.2, "hydrostatic_bulk_modulus_GPa": 55.1}, "ground_state": {"method": "r²SCAN", "program": "dft", "energy_above_hull_meV_per_atom": 75, "band_gap_eV": 0.44, "magnetic_order": "antiferromagnetic"}, "notes_on_the_results": {"notes": ["With 2% less and more volume (steps of 0.02 in ln V), and the shape and atoms relaxed, in the same magnetic order, the pressure changes by +1.17 and −1.04 GPa, which is a bulk modulus of 55.1 GPa. Each 1% of volume changes a by 0.37% and c by 0.27%.", "The r²SCAN gap changes by −9 meV when squeezed and by +10 meV when stretched, so dE/d ln V is 0.47 eV and dE/dP is −8.6 meV per GPa.", "The least direct gap changes by −6 meV when squeezed and by +7 meV when stretched, so its dE/d ln V is 0.33 eV and its dE/dP is −6.0 meV per GPa.", "The integral of the spin density's size, which is 0.26 μB per atom, changes by −0.40% when squeezed and by +0.40% when stretched, so d ln m/d ln V is 0.20.", "A slope of under 1 eV in the volume is within the method's error, so even its sign is unsure.", "The remaining notes are on the crystal's structure and ground state.", "In r²SCAN, a gap as narrow as this crystal's is often half the real one, or less."]}, "run_times": {"this_property": ["r²SCAN relaxation in a fixed cell, 5 runs (32 atoms, 108 k-points, spin-polarised): from 25 s (1 step) to 42 s (3 steps) on 16 vCPUs (Intel Xeon), summing to 2.8 min.", "r²SCAN single point with band energies, 3 runs (32 atoms, 108 k-points, bands at 26 k-points, spin-polarised): 32 to 39 s each on 16 vCPUs (Intel Xeon), summing to 1.8 min.", "Together these used 74 vCPU-minutes."]}}